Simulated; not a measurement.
{"property": "binding of a point defect to a dislocation", "host": "Si", "host_structure": "diamond-cubic", "dislocation": "90° Shockley partial", "burgers_vector": "1/6⟨112⟩, 2.22 Å long", "line": "⟨110⟩", "glide_plane": "{111}", "form": "glide set, with the single-period reconstruction, which in r²SCAN lies 0.06 eV/Å above the lowest form found", "defect": "Cd in place of Si", "series": ["Substitutes for Si, and its vacancy, at the 90° Shockley partial (single period) in Si, by defect", "Cd in place of Si at the dislocations of Si, by dislocation", "Substitutional Cd at the 90° Shockley partial (single period) in diamond-cubic elements, by host"], "definition": "The defect's energy in the perfect crystal less that at its best place found at the core, each over the same cell without it, so that a positive value means attraction. The defect is defined by the atoms added and removed, and may take any shape. The main value has the Fermi level at the middle of each method's own gap, and on each side the charge that HSE06 makes stable there, among those found. The cores' own bands keep their filling.", "cell": "A periodic cell of 576 atoms, 15.4 Å long along the line, has two straight dislocations of opposite sign, joined by a ribbon of intrinsic stacking fault. Each lies 19 Å from the nearest other, and the cell was strained to cancel its mean stress, except along the line. One dislocation takes the defect.", "method": "Plane-wave PAW DFT in our DFT code, at 0 K, with no vibrations or spin–orbit coupling. Every run has a cutoff of 330 eV (the middle of its fade, and below the program's default for many elements) and Gaussian smearing of 0.01 eV. r²SCAN relaxed the structures, at its own lattice. The values in HSE06 and a dielectric-dependent r²SCAN hybrid (8.5% exact exchange, which is 1/ε∞ in r²SCAN) are single points on those. Each supercell's energy follows our DFT code's search for lower electronic states, magnetic ones included. The reference is a perfect supercell of 576 atoms with the same length along the line. Forces are under 0.02 eV/Å, at the k-point (¼, ¼, ¼). Charged cells have Kumagai and Oba's correction, with r²SCAN's static permittivity (a mean of 11.7), and the two cells are aligned by the potential at the atoms farthest from the cores. A charge counts only where our own test finds its carriers bound to the defect, and not spread through the cell or along a core. A carrier that only a hybrid's own relaxation would trap is missed.", "search": "At the core the learned potential PET-MAD made 64 relaxations, from unlike sites and from random leaps. At each charge of the main search another learned potential relaxed 44 starts. DFT relaxed 18 structures: the lowest of those and some sites picked for their strain or bonding, and at other charges its own lowest and some with a bond opened. The perfect crystal was searched likewise, with 8 in DFT.", "known_errors": "This kind of calculation missed its small check against measurements. In Si, r²SCAN binds neutral O 44% and neutral B 90% more strongly than measured, and neutral Au 53% more weakly, though measurements average over sites. A weaker check of sites, mostly against images of nitride alloys, passed with 9 of 10: in eight cases in GaN, AlN and diamond (four from one experiment) r²SCAN puts the solute on the observed side of the core, as its size alone would, and in GaN it picks the dislocation that gathers more Al, but not the one that gathers more Mg. Binding energies in other hosts, and the charge levels, are unchecked. In 15 repeats, a cell with 1.8 times the atoms changed r²SCAN's binding by 0.025 eV (3%) on average, and by up to 0.08 eV (20%) for a charged dopant in GaAs. In 5, a longer line changed it by 0.016 eV (1%) on average. In 29 random cases, two searches from different seeds, one twice as wide and neither with exchanges of atoms, gave main values within 0.05 eV in 25. For a vacancy and an interstitial in SiC they differed by 0.6 and 0.7 eV (19 and 66%). In 6 cases the energy at some charge differed by over 0.1 eV, so the other charges and the levels are less sure. On 67 bindings in 14 semiconductors, r²SCAN in VASP differed by 0.024 eV (2%) on average, and at most by 0.18 eV (43%), for Cu in InP. That leaves out five in which VASP ended in another spin state, and those in which it gave no value. In 58 tests of r²SCAN, PBEsol and RPBE on small cells, these settings gave forces within 0.5% of those at 600 eV with the default cores.", "charge": {"at_the_core": 0, "in_the_perfect_crystal": -1}, "binding_energy_eV": {"r²SCAN": 1.29, "HSE06": 1.35, "dielectric-dependent r²SCAN hybrid": 1.3}, "agreement": "All find attraction. They span 0.06 eV, or 5% of their mean size.", "by_charge": {"+2": {"r²SCAN at the core": "leaves holes in a band", "r²SCAN in the perfect crystal": "4 Si at 2.52–2.56 Å, 0.0 μB, and metastable, as freeing carriers to a band gains 0.17 eV"}, "+1": {"r²SCAN at the core": "not calculated", "r²SCAN in the perfect crystal": "4 Si at 2.55–2.56 Å, 3.0 μB"}, "0": {"r²SCAN at the core": "4 Si at 2.51–2.62 Å, 0.0 μB", "r²SCAN in the perfect crystal": "4 Si at 2.49–2.58 Å, 2.0 μB", "binding_eV": {"r²SCAN": 1.38, "HSE06": 1.46}}, "−1": {"r²SCAN at the core": "4 Si at 2.51–2.61 Å, 1.0 μB", "r²SCAN in the perfect crystal": "4 Si at 2.48–2.59 Å, 1.0 μB", "binding_eV": {"r²SCAN": 1.07, "HSE06": 1.09}}, "−2": {"r²SCAN at the core": "5 Si at 2.53–3.00 Å, 0.0 μB", "r²SCAN in the perfect crystal": "4 Si at 2.47–2.48 Å, 0.0 μB", "binding_eV": {"r²SCAN": 0.99, "HSE06": 1.0}}}, "charge_levels": {"about": "Transitions between the charges that count, in eV above the perfect crystal's valence edge, so with no shallow, hydrogen-like ones. HSE06 has only the charges that r²SCAN makes stable in or near its gap, at the core or in the crystal. The core's are given only within the window in which the clean core stays neutral, as judged by the clean array's bands and by opening a bond to trap two carriers.", "r²SCAN": {"crystal's_gap": 0.77, "in_the_perfect_crystal": {"+1/0": 0.07, "0/−1": 0.3, "−1/−2": 0.63}, "window": [0.08, 0.59], "at_the_core": "none found", "binding_eV_with_the_Fermi_level_at_the_window's_ends": [1.38, 1.09]}, "HSE06": {"crystal's_gap": 1.15, "in_the_perfect_crystal": {"+1/0": 0.2, "0/−1": 0.47, "−1/−2": 0.83}, "window": [0.1, 0.98], "at_the_core": {"0/−1": 0.84, "−1/−2": 0.93}, "binding_eV_with_the_Fermi_level_at_the_window's_ends": [1.35, 1.0]}}, "by_place": {"about": "r²SCAN's binding at each unlike place that it relaxed, with the charge 0 there and in the perfect crystal.", "columns": ["x from the core's middle (Å)", "y", "the clean site's volume (% over the crystal's)", "nearest atoms", "binding (eV)"], "rows": [[1.2, -0.5, -1.2, "4 Si at 2.51–2.62 Å, with 0 μB, for 2 in the crystal", 1.38], [-1.0, -0.5, 0.0, "4 Si at 2.49–2.65 Å, with 0 μB, for 2 in the crystal", 1.31], [-1.8, 0.6, 1.1, "4 Si at 2.49–2.72 Å, with 0 μB, for 2 in the crystal", 1.06], [0.5, 3.4, 6.3, "4 Si at 2.53–2.63 Å, with 0 μB, for 2 in the crystal", 0.76], [1.9, 0.3, 0.8, "5 Si at 2.53–3.01 Å, with 0 μB, for 2 in the crystal", 0.74], [-8.3, 9.9, 0.0, "4 Si at 2.51–2.53 Å, with 0 μB, for 2 in the crystal", 0.07, "between the dislocations"], [-0.5, -3.8, -6.1, "4 Si at 2.43–2.54 Å, with 0 μB, for 2 in the crystal", -0.03]]}, "structures_in_r²SCAN": {"about": "Of the main states. Atoms are given in Å from the guest, with z along the line, and at the core y normal to {111}. The crystal's nearest neighbours are 2.36 Å apart. A Löwdin charge depends on its basis, and suits only a comparison of the two places.", "clean_core": {"period_ang": 3.85, "in_7.70_ang_of_line": {"rings_of_3_4_5_or_7_atoms": {"5": 2, "7": 6}, "atoms_without_their_four_usual_neighbours": {}}, "shortest_and_longest_bonds_ang": {"Si–Si": [2.31, 2.45]}, "least_and_greatest_bond_angle_deg": [97, 134]}, "at_the_core": {"ang_from_the_core's_middle": 1.3, "side": "level with its middle", "clean_site's_Voronoi_volume_percent_over_the_crystal's": -1.2, "clean_site's_neighbours": {"Si": 4}, "electron's_potential_energy_at_the_clean_site_over_the_far_atoms'_eV": -0.08, "nearest_atoms": "4 Si at 2.51–2.62 Å", "ang_off_its_site": 0.22, "host_atoms_that_moved_over_0.3_bonds": 0, "Lowdin_charge_e": 1.27, "moment_added_to_the_cell_muB": 0.0, "atoms": ["Cd 0.00 0.00 0.00", "Si 1.25 0.96 -1.96", "Si 0.46 -2.45 -0.33", "Si 0.84 1.00 2.19", "Si -2.25 -0.10 1.35", "Si -3.08 0.84 -0.65", "Si -2.16 -0.09 -2.71", "Si 3.15 0.12 1.80", "Si 0.09 -0.07 -3.65", "Si -1.67 -3.24 -0.43", "Si 0.64 3.29 1.73", "Si 1.51 -3.09 1.66", "Si -2.65 -2.39 1.49", "Si 0.71 3.25 -2.18", "Si -0.53 3.96 -0.28", "Si 3.44 0.15 -2.08", "Si -0.02 -0.05 4.13", "Si 1.58 -3.18 -2.20"]}, "in_the_perfect_crystal": {"nearest_atoms": "4 Si at 2.48–2.59 Å", "ang_off_its_site": 0.07, "host_atoms_that_moved_over_0.3_bonds": 0, "Lowdin_charge_e": 1.28, "moment_added_to_the_cell_muB": 1.0, "guest's_Hirshfeld_moment_muB": 0.14, "charge_correction_eV": 0.06, "atoms": ["Cd 0.00 0.00 0.00", "Si -2.32 -0.88 -0.10", "Si 0.07 2.48 -0.10", "Si 1.26 -0.88 1.95", "Si 1.24 -0.86 -2.11", "Si 0.07 -0.04 3.79", "Si -1.06 3.14 1.84", "Si -3.32 -0.05 1.85", "Si -3.35 -0.04 -1.99", "Si -2.24 -3.20 -0.05", "Si 0.03 -0.01 -3.91", "Si -1.08 3.18 -2.00", "Si 2.28 3.18 -0.06", "Si 1.18 -3.20 1.92", "Si 3.41 -0.04 1.91", "Si 1.15 -3.19 -1.97", "Si 3.40 -0.02 -1.98"]}}, "run_times": ["r²SCAN relaxation of the host alone in the dipole's cell, with a search for lower electronic states, in our DFT code (576 atoms): 340 s on 32 vCPUs (AMD EPYC).", "a search of a defect's sites and shapes, with the learned potential PET-MAD, 2 runs (576 atoms): 135 to 211 s each on 16 vCPUs (AMD EPYC, Intel Xeon).", "r²SCAN relaxation of the defect in the dipole's cell, with a search for lower electronic states, in our DFT code, 18 runs (576 atoms): 28 to 179 s each on one H100.", "relaxations with a learned potential, and not DFT, 9 runs (576 atoms): 3 to 11 s each on one shared H100.", "r²SCAN relaxation of the host after the guest has left, in the dipole's cell, with a search for lower electronic states, in our DFT code (576 atoms): 28 s on one H100.", "HSE06 single point of the defect in the dipole's cell, with a search for lower electronic states, in our DFT code, 3 runs (576 atoms): 48 to 51 s each on one H100.", "HSE06 single point of the host alone in the dipole's cell, with a search for lower electronic states, in our DFT code (576 atoms): 47 s on one H200.", "r²SCAN relaxation of carriers that the clean core traps, in the dipole's cell, with a search for lower electronic states, in our DFT code, 2 runs (576 atoms): 328 to 1,663 s each on 32 vCPUs (AMD EPYC).", "dielectric-dependent r²SCAN hybrid single point of the defect in the dipole's cell, with a search for lower electronic states, in our DFT code (576 atoms): 63 s on one H100.", "dielectric-dependent r²SCAN hybrid single point of the host alone in the dipole's cell, with a search for lower electronic states, in our DFT code (576 atoms): 59 s on one H200.", "r²SCAN relaxation of the host alone in the perfect supercell, with a search for lower electronic states, in our DFT code (576 atoms): 321 s on 32 vCPUs (AMD EPYC).", "r²SCAN relaxation of the defect in the perfect supercell, with a search for lower electronic states, in our DFT code, 8 runs (576 atoms): 26 to 270 s each on one H100.", "HSE06 single point of the defect in the perfect supercell, with a search for lower electronic states, in our DFT code, 5 runs (576 atoms): 49 to 373 s each on one H100.", "HSE06 single point of the host alone in the perfect supercell, with a search for lower electronic states, in our DFT code (576 atoms): 47 s on one H100.", "dielectric-dependent r²SCAN hybrid single point of the defect in the perfect supercell, with a search for lower electronic states, in our DFT code (576 atoms): 69 s on one H100.", "dielectric-dependent r²SCAN hybrid single point of the host alone in the perfect supercell, with a search for lower electronic states, in our DFT code (576 atoms): 56 s on one H200."]}